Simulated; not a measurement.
{"formula": "BaLaMgRuO6", "space_group": "I-4", "property": "Mössbauer parameters", "of": {"nucleus": "99Ru"}, "method": {"name": "r²SCAN", "program": "dft", "known_error": "In our tests its isomer shifts missed 11 measured ones by 0.06 mm/s on average, of a range of 1.9."}, "notes": ["The parameters are for atoms at rest. Velocities are for the γ ray of 89.4 keV. The coupling is eQVzz, for the excited level's tabulated quadrupole moment Q of +231 mb (Stone, IAEA, INDC(NDS)-0833, 2021).", "The hyperfine field rests on the calculated magnetic order, leaves out its orbital and dipolar parts, which can be as large, and isn't given as a value. In our tests on two oxides, with parallel spins, it was 0.9 and 2.9 times the measured one.", "The isomer shift is against Ru metal, from the density at the nucleus by a straight line that is fitted to the measured shifts of 11 sites. Four of those are complex ions, which we calculated in salts of our own choice. We haven't compared this nucleus's calculated couplings with measured ones.", "The gradients are those of the magnetic state, whose order, uneven filling of the orbitals or slight distortion can give a site a gradient or an asymmetry that the structure's symmetry forbids.", "The gradient at Ru depends on how its open d shell is filled, which spin–orbit coupling, left out here, can change. In our tests on four salts of Fe with nearly degenerate d orbitals, the splittings were mostly 1.6 to 3 times too large.", "The remaining notes are on the crystal's structure and ground state.", "r²SCAN can choose the wrong magnetic order, or give one to a crystal that really has none."], "caution": "The crystal's structure or ground state is in some doubt; see the notes after the results.", "values": {"sites": {"Ru": {"isomer_shift_mm_per_s": 0.06, "quadrupole_coupling_mm_per_s": -0.04, "Vzz_1e21_V_per_m2": -0.53, "asymmetry": 0.06, "Vzz_axis": "along c (towards a neighbouring O)", "contact_hyperfine_field_T": null}}}, "structure": {"cell": {"a": 5.605, "c": 8.063}, "sites": [["Ba", "2a", 0, 0, 0], ["La", "2b", 0, 0, 0.5], ["Mg", "2c", 0, 0.5, 0.25], ["Ru", "2d", 0, 0.5, 0.75], ["O", "4f", 0, 0.5, 0.5074], ["O", "8g", 0.2007, 0.215, 0.7346]], "relaxed_in": "r²SCAN", "starting_structure": "a calculated one from the Materials Project"}, "ground_state": {"method": "r²SCAN", "program": "dft", "energy_above_hull_meV_per_atom": 14, "magnetic_order": "antiferromagnetic"}, "notes_on_the_results": {"notes": ["At Ru the calculation gives a contact hyperfine field of size 48.4 T.", "By Löwdin's projections, Ru's d orbitals hold 5.98 electrons, and dxy + dx²−y² − (dxz + dyz)/2 − dz² is 0.00, with z along the axis of Vzz. These counts move charge from anions to cations, so they compare only between sites with like neighbours, and to about 0.03 electron. A positive imbalance makes Vzz more positive, but uneven p orbitals, which aren't counted, often outweigh it.", "The remaining notes are on the crystal's structure and ground state.", "Without a U, the gap in r²SCAN of a compound with moments on an open d shell can be several times too narrow.", "The ground state leaves out spin–orbit coupling, which is strong on Ru, and can change or remove the moments, and with them the order and any gap."]}, "run_times": {"this_property": ["r²SCAN single point with electric field gradients (20 atoms, 150 k-points, spin-polarised): 39 s on 16 vCPUs (AMD EPYC).", "r²SCAN single point (20 atoms, 150 k-points, spin-polarised): 50 s on 16 vCPUs (AMD EPYC).", "Together these used 24 vCPU-minutes."]}}